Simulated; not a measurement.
{"formula": "GdNi5Si3", "space_group": "Pnma", "property": "Mössbauer parameters", "of": {"nucleus": "155Gd"}, "method": {"name": "r²SCAN", "program": "dft", "known_error": "In our tests its isomer shifts missed 17 measured ones by 0.02 mm/s on average, of a range of 0.7."}, "notes": ["The parameters are for atoms at rest. Velocities are for the γ ray of 86.5 keV. The coupling is eQVzz, for the ground level's tabulated quadrupole moment Q of +1270 mb (Stone, IAEA, INDC(NDS)-0833, 2021).", "The isomer shift is against a source in SmPd₃, from the density at the nucleus by a straight line that is fitted to the measured shifts of 17 sites. Thirteen of those sites are in closely related silicides, and none is in an oxide. In our tests on three metals, Vzz was 0.4 to 1.6 times the measured one.", "Spin–orbit coupling is left out, which can move the gradients at and beside Gd. In our tests it moved some heavy elements' by next to nothing, and Bi's in Bi₂Se₃ by over half.", "The gradients are those of the magnetic state, whose order, uneven filling of the orbitals or slight distortion can give a site a gradient or an asymmetry that the structure's symmetry forbids.", "The remaining notes are on the crystal's structure and ground state.", "r²SCAN can choose the wrong magnetic order in a metal."], "caution": "The crystal's structure or ground state is in some doubt; see the notes after the results.", "values": {"sites": {"Gd": {"isomer_shift_mm_per_s": 0.45, "quadrupole_coupling_mm_per_s": 2.11, "Vzz_1e21_V_per_m2": 4.8, "asymmetry": 0.09, "Vzz_axis": "at 73° to its shortest bond (to Si)"}}}, "structure": {"cell": {"a": 18.652, "b": 3.78, "c": 6.581}, "sites": [["Gd", "4c", 0.1436, 0.25, 0.1233], ["Ni", "4c", 0.0157, 0.25, 0.3872], ["Ni", "4c", 0.1152, 0.25, 0.6448], ["Ni", "4c", 0.293, 0.25, 0.9306], ["Ni", "4c", 0.3009, 0.25, 0.3132], ["Ni", "4c", 0.4946, 0.25, 0.6359], ["Si", "4c", 0.2368, 0.25, 0.6211], ["Si", "4c", 0.4138, 0.25, 0.9236], ["Si", "4c", 0.427, 0.25, 0.3423]], "relaxed_in": "r²SCAN", "starting_structure": "a calculated one from the Open Quantum Materials Database"}, "ground_state": {"method": "r²SCAN", "program": "dft", "energy_above_hull_meV_per_atom": 0, "magnetic_order": "antiferromagnetic", "kind_of_order_is_decided_in_this_method": false}, "notes_on_the_results": {"notes": ["No hyperfine field is given, since in our tests at Eu and Gd its contact part was 3 to 8 times the whole measured field.", "The remaining notes are on the crystal's structure and ground state.", "The magnetic order is undecided, since the lowest states are too close to rank with confidence."]}, "run_times": {"this_property": ["r²SCAN single point with electric field gradients, 2 runs (36 atoms, spin-polarised): 4.8 min (140 k-points) and 7.2 min (216 k-points) on 16 vCPUs."]}}